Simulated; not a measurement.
{"formula": "VMnPd6", "space_group": "P4/mmm", "property": "Bader charges", "method": {"name": "r²SCAN, with Bader's analysis of the density", "program": "our DFT code", "known_error": "In our tests on over 100 crystals, our DFT code's and VASP's mean charges of an element differed by 0.01 e in the median, and by about 0.3 e at most, in perchlorates, where our DFT code's match a calculation with all the electrons."}, "notes": ["A Bader charge is not an oxidation state: in a salt it's usually smaller, and in an alloy it also counts how the atoms share the space.", "Our own script averages the atoms' charges, and gives any maximum of the density on a bond between two like atoms of a non-metal or metalloid to those atoms.", "Electrons between the atoms, as in an electride, count as an atom's unless the density has a maximum there.", "The remaining notes are on the crystal's structure and ground state.", "r²SCAN can give a metal moments that are too large, or that the real one lacks, and can choose the wrong order."], "values": {"mean_charges_e": {"V": 1.3, "Mn": 0.97, "Pd": -0.38}, "mean_basin_volumes_Å3": {"V": 10.0, "Mn": 11.0, "Pd": 16.1}}, "structure": {"cell": {"a": 3.888, "c": 7.784}, "sites": [["V", "1a", 0, 0, 0], ["Mn", "1b", 0, 0, 0.5], ["Pd", "1c", 0.5, 0.5, 0], ["Pd", "1d", 0.5, 0.5, 0.5], ["Pd", "4i", 0, 0.5, 0.2448]], "relaxed_in": "r²SCAN", "starting_structure": "a calculated one from the Alexandria database"}, "ground_state": {"method": "r²SCAN", "program": "our DFT code", "energy_above_hull_meV_per_atom": 0, "magnetic_order": "antiferromagnetic"}, "run_times": {"this_property": ["Our DFT code, r²SCAN single point with Bader charges (16 atoms, 392 k-points, spin-polarised): 50 s on 16 vCPUs (AMD EPYC)."]}}